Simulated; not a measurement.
{"formula": "Ca2MgSi2O7", "space_group": "P-42_1m", "property": "relaxed structure and ground state", "method": {"name": "PBEsol", "program": "dft", "in_general": "The crystal is relaxed with density functional theory in a plane-wave PAW code, using PBEsol, a GGA functional, with spin. DFT starts from a learned potential's guess (PET-MAD or PET-OMat) where that lies near the starting structure, and from the starting structure too where the guess goes far. A few collinear magnetic orders are tried wherever a moment survives, and the relaxation keeps the starting symmetry unless such an order lowers it. All this is at 0 K, for perfectly ordered crystals, without zero-point energy, spin–orbit coupling, a Hubbard U or long-range dispersion forces."}, "structure": {"cell": {"a": 7.817, "c": 4.977}, "sites": [["Ca", "4e", 0.1689, 0.6689, 0.4967], ["Mg", "2a", 0, 0, 0], ["Si", "4e", 0.3587, 0.8587, 0.07], ["O", "2c", 0, 0.5, 0.8103], ["O", "4e", 0.3577, 0.8577, 0.7469], ["O", "8f", 0.0822, 0.1838, 0.7775]], "relaxed_in": "PBEsol", "starting_structure": "a calculated one from the Materials Project", "before_relaxation": {"space_group": "P-42_1m", "cell": {"a": 7.908, "c": 5.053}, "sites": [["Ca", "4e", 0.1699, 0.6699, 0.4973], ["Mg", "2a", 0, 0, 0], ["Si", "4e", 0.3591, 0.8591, 0.0693], ["O", "2c", 0, 0.5, 0.8135], ["O", "4e", 0.3573, 0.8573, 0.7495], ["O", "8f", 0.082, 0.1848, 0.7809]]}}, "values": {"volume_Å3_per_atom": 12.67, "density_g_per_cm3": 2.98, "formation_energy_eV_per_atom": -3.028, "band_gap_eV": 4.49, "least_direct_gap_eV": 4.95, "magnetic_order": "none"}, "notes_on_the_results": {"notes": ["Relaxed Ca₂MgSi₂O₇: space group P-42_1m, 24 atoms in the primitive cell, 12.67 Å³ per atom, 2.98 g/cm³", "Neighbours: Ca has 8 O at 2.38 to 2.73 Å. Mg has 4 O at 1.92 Å [MgO₄ tetrahedron]. Si has 4 O (1 at 1.61, 2 at 1.63 and 1 at 1.67 Å) [SiO₄ tetrahedron, angles 102 to 118°]. O1 has 2 Si at 1.67 Å (138° apart) and 2 Ca at 2.43 Å. O2 has 1 Si at 1.61 Å and 3 Ca (1 at 2.43 and 2 at 2.73 Å). O3 has 1 Si at 1.63 Å, 1 Mg at 1.92 Å and 2 Ca at 2.38 and 2.67 Å. The shortest Ca–Si distance is 2.98 Å, Mg–Si 3.03 Å, Si–Si 3.12 Å, Ca–Ca 3.73 Å and Ca–Mg 3.81 Å.", "Formation energy: −3.028 eV per atom, from fcc Ca (space group Fm-3m), hcp Mg (space group P6_3/mmc), Si (space group Fd-3m) and O₂ molecules.", "Magnetism: no moments survive from a start with parallel spins.", "Band gap (PBEsol): 4.49 eV, indirect, from Z to Γ. The least direct gap is 4.95 eV, at Γ."]}, "run_times": {"this_calculation": ["The learned potential PET-MAD, first guess at the structure, which DFT may not use (24 atoms): 12 s on 4 vCPUs (Intel Xeon).", "PBEsol single point, 2 runs (24 atoms): 24 s (45 k-points, spin-polarised) and 24 s (128 k-points) on 4 vCPUs.", "PBEsol relaxation (24 atoms, 45 k-points, 7 steps): 49 s on 4 vCPUs (AMD EPYC).", "PBEsol single point with band energies, 2 runs (24 atoms, 45 k-points): 14 s (bands at 13 k-points) and 45 s (bands at 43 k-points) on 4 vCPUs.", "Together these used 11 vCPU-minutes."]}}